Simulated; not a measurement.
{"material": "amorphous Si₀.₆Al₀.₄O₁.₈ on 4H-SiC", "family": "amorphous insulators on GaN and silicon carbide", "design": {"channel": "4H-SiC", "host": "Si", "guest": "Al", "share": 0.4, "nitrogen": 0}, "what": "one periodic stack of amorphous Si₀.₆Al₀.₄O₁.₈ and 4H-SiC(0001), with two interfaces", "formula": "Al16C120H24O84Si144", "method": "Quenched from the melt with the learned potential PET-MAD, and partly relaxed in r²SCAN with the channel's inner planes held. The barriers use this stack's line-up, HSE06 edges for the channel, and dielectric-dependent PBE0 edges for the vibrating glass. The channel is two mirrored halves, whose backs are capped with hydrogen and face each other across a gap.", "check_against_measurements": {"summary": "Barriers for holes were compared with 18 photoemission values from three groups, mostly of simple oxides on GaN. A change of insulator within one group's values was 0.63 eV off, against 1.03 eV for predicting no change, but among the metal oxides alone it was hardly better than predicting no change. Barriers for electrons failed the same check (1.6 eV off, no better than no change), and oxynitrides, the interface's own dipole and the other properties are unchecked.", "properties": {"barrier for holes": {"bar": "missed, with an error in a change of 0.63 eV, where 0.5 was allowed and predicting no change gives 1.03", "least_change_taken_as_resolved": "0.65 eV"}}, "failed": {"barrier for electrons": "an error in a change of 1.63 eV, against a bar of 0.50 and 1.60 for predicting no change"}}, "known_limit": "Against 12 measured cases on GaN and SiC, ten of this method's conduction edges were within about 0.8 eV, as often high as low. MgO's was about 3 eV too low, and that of an oxide of Al and Ti 1.5 eV too high. So a change in the barrier for electrons between insulators was no better than predicting none.", "caveats": ["By our own rule, a cell is partly crystallised if its cations' strongest Bragg peak is over half a perfect crystal's. Glassy ones have 0.15 to 0.4 of it, and some lie between.", "The hybrid's gaps of these glasses can miss those of real films by about 2 eV either way. Silica's is 9.9 eV against a measured 8.9 (Afanas'ev and Stesmans, 2000), and MgO's barriers on GaN are 2.3 eV for holes and 0.1 for electrons, against a measured 1.2 and 2.8 (Supardan and colleagues, 2019)."], "against_photoemission": "This very pair wasn't compared. In the check's SiO₂ on 4H-SiC, the insulator's conduction edge over the channel's valence edge is 0.13 eV above one group's measured value, and the barrier for holes is 0.88 eV above one group's measured value. This design may miss by another amount.", "quench_ps": 13.8, "partly_crystallised": false, "strongest_bragg_peak_of_the_cations": 0.23, "barriers_ev": {"electrons": 1.215, "holes": 4.358}, "r2scan_gap_at_one_k_point_ev": 0.933, "largest_force_left_ev_angstrom": 0.074, "structure_from_learned_potential": {"lattice_angstrom": [[9.228, 5.328, 0.0], [-9.228, 5.328, 0.0], [0.0, 0.0, 46.963]], "sites_fractional": [["Si", 0.0038, 0.5068, 0.5847], ["Si", 0.1652, 0.8394, 0.5852], ["Si", 0.0017, 0.0077, 0.5861], ["Si", 0.1682, 0.3398, 0.5833], ["Si", 0.3342, 0.6716, 0.5835], ["Si", 0.3351, 0.1691, 0.5759], ["Si", 0.5012, 0.5058, 0.5839], ["Si", 0.6638, 0.8321, 0.5839], ["Si", 0.504, 0.0004, 0.5825], ["Si", 0.6635, 0.3297, 0.5832], ["Si", 0.8308, 0.6698, 0.5841], ["Si", 0.8307, 0.1726, 0.5842], ["C", 0.1668, 0.673, 0.5706], ["C", 0.3351, 0.0019, 0.5702], ["C", 0.1674, 0.1701, 0.5703], ["C", 0.3333, 0.5031, 0.5703], ["C", 0.5008, 0.8346, 0.5689], ["C", 0.5009, 0.3372, 0.5701], ["C", 0.6663, 0.6686, 0.569], ["C", 0.8341, 0.0047, 0.5722], ["C", 0.6664, 0.1679, 0.5688], ["C", 0.8325, 0.5007, 0.5715], ["C", 0.9995, 0.8396, 0.5715], ["C", 0.0003, 0.3372, 0.5707], ["Si", 0.1662, 0.6677, 0.5304], ["Si", 0.3334, 0.9992, 0.5293], ["Si", 0.1659, 0.1668, 0.5293], ["Si", 0.3335, 0.5013, 0.5302], ["Si", 0.5005, 0.8332, 0.5297], ["Si", 0.501, 0.3348, 0.5292], ["Si", 0.6665, 0.6674, 0.5298], ["Si", 0.8332, 0.0003, 0.5309], ["Si", 0.6673, 0.1666, 0.5295], ["Si", 0.8336, 0.5001, 0.5306], ["Si", 0.9992, 0.8343, 0.5308], ["Si", 0.9998, 0.3345, 0.5303], ["C", 0.1667, 0.5, 0.5166], ["C", 0.3333, 0.8333, 0.5166], ["C", 0.1667, 1.0, 0.5166], ["C", 0.3333, 0.3333, 0.5166], ["C", 0.5, 0.6667, 0.5166], ["C", 0.5, 0.1667, 0.5166], ["C", 0.6667, 0.5, 0.5166], ["C", 0.8333, 0.8333, 0.5166], ["C", 0.6667, 1.0, 0.5166], ["C", 0.8333, 0.3333, 0.5166], ["C", 0.0, 0.6667, 0.5166], ["C", 0.0, 0.1667, 0.5166], ["Si", 0.1667, 0.5, 0.4763], ["Si", 0.3333, 0.8333, 0.4763], ["Si", 0.1667, 1.0, 0.4763], ["Si", 0.3333, 0.3333, 0.4763], ["Si", 0.5, 0.6667, 0.4763], ["Si", 0.5, 0.1667, 0.4763], ["Si", 0.6667, 0.5, 0.4763], ["Si", 0.8333, 0.8333, 0.4763], ["Si", 0.6667, 1.0, 0.4763], ["Si", 0.8333, 0.3333, 0.4763], ["Si", 0.0, 0.6667, 0.4763], ["Si", 0.0, 0.1667, 0.4763], ["C", 0.1667, 0.6667, 0.4629], ["C", 0.3333, 0.0, 0.4629], ["C", 0.1667, 0.1667, 0.4629], ["C", 0.3333, 0.5, 0.4629], ["C", 0.5, 0.8333, 0.4629], ["C", 0.5, 0.3333, 0.4629], ["C", 0.6667, 0.6667, 0.4629], ["C", 0.8333, 0.0, 0.4629], ["C", 0.6667, 0.1667, 0.4629], ["C", 0.8333, 0.5, 0.4629], ["C", 0.0, 0.8333, 0.4629], ["C", 0.0, 0.3333, 0.4629], ["Si", 0.1667, 0.6667, 0.4227], ["Si", 0.3333, 0.0, 0.4227], ["Si", 0.1667, 0.1667, 0.4227], ["Si", 0.3333, 0.5, 0.4227], ["Si", 0.5, 0.8333, 0.4227], ["Si", 0.5, 0.3333, 0.4227], ["Si", 0.6667, 0.6667, 0.4227], ["Si", 0.8333, 0.0, 0.4227], ["Si", 0.6667, 0.1667, 0.4227], ["Si", 0.8333, 0.5, 0.4227], ["Si", 0.0, 0.8333, 0.4227], ["Si", 0.0, 0.3333, 0.4227], ["C", 1.0, 0.5, 0.4094], ["C", 0.1667, 0.8333, 0.4094], ["C", 0.0, 0.0, 0.4094], ["C", 0.1667, 0.3333, 0.4094], ["C", 0.3333, 0.6667, 0.4094], ["C", 0.3333, 0.1667, 0.4094], ["C", 0.5, 0.5, 0.4094], ["C", 0.6667, 0.8333, 0.4094], ["C", 0.5, 1.0, 0.4094], ["C", 0.6667, 0.3333, 0.4094], ["C", 0.8333, 0.6667, 0.4094], ["C", 0.8333, 0.1667, 0.4094], ["Si", 1.0, 0.5, 0.3691], ["Si", 0.1667, 0.8333, 0.3691], ["Si", 0.0, 0.0, 0.3691], ["Si", 0.1667, 0.3333, 0.3691], ["Si", 0.3333, 0.6667, 0.3691], ["Si", 0.3333, 0.1667, 0.3691], ["Si", 0.5, 0.5, 0.3691], ["Si", 0.6667, 0.8333, 0.3691], ["Si", 0.5, 1.0, 0.3691], ["Si", 0.6667, 0.3333, 0.3691], ["Si", 0.8333, 0.6667, 0.3691], ["Si", 0.8333, 0.1667, 0.3691], ["C", 0.1667, 0.6667, 0.3556], ["C", 0.3333, 0.0, 0.3556], ["C", 0.1667, 0.1667, 0.3556], ["C", 0.3333, 0.5, 0.3556], ["C", 0.5, 0.8333, 0.3556], ["C", 0.5, 0.3333, 0.3556], ["C", 0.6667, 0.6667, 0.3556], ["C", 0.8333, 0.0, 0.3556], ["C", 0.6667, 0.1667, 0.3556], ["C", 0.8333, 0.5, 0.3556], ["C", 0.0, 0.8333, 0.3556], ["C", 0.0, 0.3333, 0.3556], ["H", 0.1667, 0.6667, 0.3329], ["H", 0.3333, 0.0, 0.3329], ["H", 0.1667, 0.1667, 0.3329], ["H", 0.3333, 0.5, 0.3329], ["H", 0.5, 0.8333, 0.3329], ["H", 0.5, 0.3333, 0.3329], ["H", 0.6667, 0.6667, 0.3329], ["H", 0.8333, 0.0, 0.3329], ["H", 0.6667, 0.1667, 0.3329], ["H", 0.8333, 0.5, 0.3329], ["H", 0.0, 0.8333, 0.3329], ["H", 0.0, 0.3333, 0.3329], ["Si", 0.997, 0.5022, 0.9997], ["Si", 0.1671, 0.8415, 0.9986], ["Si", 0.0026, 0.0053, 0.0007], ["Si", 0.1712, 0.3453, 0.9977], ["Si", 0.3349, 0.6707, 0.0005], ["Si", 0.3378, 0.1729, 0.0015], ["Si", 0.5041, 0.5008, 0.0016], ["Si", 0.6633, 0.8286, 0.9978], ["Si", 0.5006, 0.9994, 0.9979], ["Si", 0.6668, 0.3352, 0.0008], ["Si", 0.8341, 0.6703, 0.9996], ["Si", 0.8353, 0.168, 0.9982], ["C", 0.1655, 0.6717, 0.0122], ["C", 0.3349, 0.0024, 0.0127], ["C", 0.1692, 0.1749, 0.0126], ["C", 0.3366, 0.5039, 0.0135], ["C", 0.5014, 0.8359, 0.0131], ["C", 0.5023, 0.335, 0.0156], ["C", 0.6687, 0.6683, 0.0137], ["C", 0.832, 0.9997, 0.012], ["C", 0.6679, 0.1672, 0.0121], ["C", 0.8328, 0.5029, 0.0135], ["C", 0.0011, 0.8368, 0.0133], ["C", 0.0012, 0.3362, 0.0124], ["Si", 0.1663, 0.668, 0.0531], ["Si", 0.3337, 0.9999, 0.0532], ["Si", 0.1671, 0.1689, 0.0533], ["Si", 0.3336, 0.5003, 0.0535], ["Si", 0.5006, 0.834, 0.0532], ["Si", 0.5005, 0.3335, 0.0546], ["Si", 0.6672, 0.6673, 0.0536], ["Si", 0.8325, 0.9997, 0.0528], ["Si", 0.6668, 0.1662, 0.0529], ["Si", 0.8331, 0.5006, 0.0536], ["Si", 0.0002, 0.8336, 0.0535], ["Si", 0.0002, 0.3335, 0.053], ["C", 0.1667, 0.5, 0.0669], ["C", 0.3333, 0.8333, 0.0669], ["C", 0.1667, 1.0, 0.0669], ["C", 0.3333, 0.3333, 0.0669], ["C", 0.5, 0.6667, 0.0669], ["C", 0.5, 0.1667, 0.0669], ["C", 0.6667, 0.5, 0.0669], ["C", 0.8333, 0.8333, 0.0669], ["C", 0.6667, 1.0, 0.0669], ["C", 0.8333, 0.3333, 0.0669], ["C", 0.0, 0.6667, 0.0669], ["C", 0.0, 0.1667, 0.0669], ["Si", 0.1667, 0.5, 0.1072], ["Si", 0.3333, 0.8333, 0.1072], ["Si", 0.1667, 1.0, 0.1072], ["Si", 0.3333, 0.3333, 0.1072], ["Si", 0.5, 0.6667, 0.1072], ["Si", 0.5, 0.1667, 0.1072], ["Si", 0.6667, 0.5, 0.1072], ["Si", 0.8333, 0.8333, 0.1072], ["Si", 0.6667, 1.0, 0.1072], ["Si", 0.8333, 0.3333, 0.1072], ["Si", 0.0, 0.6667, 0.1072], ["Si", 0.0, 0.1667, 0.1072], ["C", 0.1667, 0.6667, 0.1207], ["C", 0.3333, 0.0, 0.1207], ["C", 0.1667, 0.1667, 0.1207], ["C", 0.3333, 0.5, 0.1207], ["C", 0.5, 0.8333, 0.1207], ["C", 0.5, 0.3333, 0.1207], ["C", 0.6667, 0.6667, 0.1207], ["C", 0.8333, 0.0, 0.1207], ["C", 0.6667, 0.1667, 0.1207], ["C", 0.8333, 0.5, 0.1207], ["C", 0.0, 0.8333, 0.1207], ["C", 0.0, 0.3333, 0.1207], ["Si", 0.1667, 0.6667, 0.1609], ["Si", 0.3333, 0.0, 0.1609], ["Si", 0.1667, 0.1667, 0.1609], ["Si", 0.3333, 0.5, 0.1609], ["Si", 0.5, 0.8333, 0.1609], ["Si", 0.5, 0.3333, 0.1609], ["Si", 0.6667, 0.6667, 0.1609], ["Si", 0.8333, 0.0, 0.1609], ["Si", 0.6667, 0.1667, 0.1609], ["Si", 0.8333, 0.5, 0.1609], ["Si", 0.0, 0.8333, 0.1609], ["Si", 0.0, 0.3333, 0.1609], ["C", 1.0, 0.5, 0.1741], ["C", 0.1667, 0.8333, 0.1741], ["C", 0.0, 0.0, 0.1741], ["C", 0.1667, 0.3333, 0.1741], ["C", 0.3333, 0.6667, 0.1741], ["C", 0.3333, 0.1667, 0.1741], ["C", 0.5, 0.5, 0.1741], ["C", 0.6667, 0.8333, 0.1741], ["C", 0.5, 1.0, 0.1741], ["C", 0.6667, 0.3333, 0.1741], ["C", 0.8333, 0.6667, 0.1741], ["C", 0.8333, 0.1667, 0.1741], ["Si", 1.0, 0.5, 0.2145], ["Si", 0.1667, 0.8333, 0.2145], ["Si", 0.0, 0.0, 0.2145], ["Si", 0.1667, 0.3333, 0.2145], ["Si", 0.3333, 0.6667, 0.2145], ["Si", 0.3333, 0.1667, 0.2145], ["Si", 0.5, 0.5, 0.2145], ["Si", 0.6667, 0.8333, 0.2145], ["Si", 0.5, 1.0, 0.2145], ["Si", 0.6667, 0.3333, 0.2145], ["Si", 0.8333, 0.6667, 0.2145], ["Si", 0.8333, 0.1667, 0.2145], ["C", 0.1667, 0.6667, 0.2279], ["C", 0.3333, 0.0, 0.2279], ["C", 0.1667, 0.1667, 0.2279], ["C", 0.3333, 0.5, 0.2279], ["C", 0.5, 0.8333, 0.2279], ["C", 0.5, 0.3333, 0.2279], ["C", 0.6667, 0.6667, 0.2279], ["C", 0.8333, 0.0, 0.2279], ["C", 0.6667, 0.1667, 0.2279], ["C", 0.8333, 0.5, 0.2279], ["C", 0.0, 0.8333, 0.2279], ["C", 0.0, 0.3333, 0.2279], ["H", 0.1667, 0.6667, 0.2507], ["H", 0.3333, 0.0, 0.2507], ["H", 0.1667, 0.1667, 0.2507], ["H", 0.3333, 0.5, 0.2507], ["H", 0.5, 0.8333, 0.2507], ["H", 0.5, 0.3333, 0.2507], ["H", 0.6667, 0.6667, 0.2507], ["H", 0.8333, 0.0, 0.2507], ["H", 0.6667, 0.1667, 0.2507], ["H", 0.8333, 0.5, 0.2507], ["H", 0.0, 0.8333, 0.2507], ["H", 0.0, 0.3333, 0.2507], ["O", 0.9031, 0.3369, 0.9182], ["Si", 0.8306, 0.1709, 0.929], ["O", 0.4384, 0.1617, 0.6777], ["O", 0.6423, 0.1282, 0.6649], ["Al", 0.4251, 0.1892, 0.7911], ["Si", 0.3484, 0.3307, 0.7382], ["O", 0.6542, 0.3029, 0.7118], ["O", 0.9746, 0.2809, 0.7689], ["O", 0.0211, 0.2138, 0.666], ["O", 0.0086, 0.6745, 0.663], ["O", 0.548, 0.2304, 0.8219], ["Si", 0.9431, 0.6242, 0.8383], ["O", 0.8493, 0.2187, 0.7049], ["Al", 0.1196, 0.5551, 0.7261], ["Al", 0.2167, 0.1932, 0.8484], ["O", 0.6541, 0.798, 0.811], ["O", 0.0184, 0.5162, 0.6192], ["O", 0.6657, 0.1088, 0.9197], ["O", 0.7721, 0.1979, 0.8065], ["O", 0.3589, 0.1931, 0.9669], ["Si", 0.119, 0.6116, 0.7946], ["O", 0.9733, 0.8557, 0.9211], ["O", 0.4914, 0.3161, 0.92], ["O", 0.3266, 0.6645, 0.9663], ["O", 0.6653, 0.6758, 0.6701], ["Si", 0.982, 0.523, 0.6528], ["O", 0.3967, 0.5467, 0.9254], ["Si", 0.5095, 0.9735, 0.9286], ["Al", 0.81, 0.0456, 0.7178], ["Al", 0.4554, 0.6634, 0.7345], ["Al", 0.4022, 0.8318, 0.6932], ["O", 0.0243, 0.0484, 0.6207], ["O", 0.4705, 0.3452, 0.7648], ["O", 0.6968, 0.6731, 0.9172], ["O", 0.6503, 0.812, 0.6183], ["O", 0.8419, 0.1677, 0.9638], ["O", 0.1084, 0.3714, 0.7196], ["Si", 0.0635, 0.2451, 0.7463], ["Si", 0.0021, 0.3128, 0.6892], ["Al", 0.7336, 0.3109, 0.8256], ["O", 0.9055, 0.0893, 0.9143], ["O", 0.0222, 0.0137, 0.9661], ["O", 0.8169, 0.1893, 0.6189], ["Si", 0.2628, 0.5112, 0.8305], ["Si", 0.5051, 0.3363, 0.9533], ["Al", 0.0136, 0.0325, 0.8996], ["O", 0.2538, 0.7606, 0.8077], ["O", 0.8046, 0.9605, 0.6859], ["O", 0.2846, 0.1299, 0.8172], ["O", 0.834, 0.4554, 0.8463], ["O", 0.7226, 0.5357, 0.7427], ["O", 0.5244, 0.8181, 0.669], ["O", 0.3392, 0.6822, 0.6175], ["O", 0.8629, 0.7182, 0.8425], ["Si", 0.6609, 0.8086, 0.6841], ["Si", 0.7227, 0.24, 0.6387], ["O", 0.216, 0.2842, 0.7603], ["O", 0.501, 0.0022, 0.7132], ["Si", 0.2637, 0.5312, 0.943], ["O", 0.3776, 0.9334, 0.8496], ["O", 0.1634, 0.8682, 0.963], ["O", 0.0722, 0.4753, 0.6756], ["O", 0.5117, 0.481, 0.9671], ["Si", 0.1112, 0.1972, 0.6401], ["Si", 0.8392, 0.6859, 0.9303], ["O", 0.4938, 0.9883, 0.9637], ["Al", 0.5625, 0.7103, 0.9316], ["Si", 0.2638, 0.7683, 0.8431], ["Si", 0.615, 0.5165, 0.7681], ["Al", 0.5182, 0.9837, 0.7529], ["O", 0.8185, 0.6727, 0.6181], ["O", 0.2559, 0.3686, 0.8417], ["O", 0.1147, 0.4803, 0.8139], ["O", 0.7645, 0.3381, 0.7624], ["O", 0.157, 0.9698, 0.68], ["O", 0.3869, 0.5813, 0.8049], ["Si", 0.5167, 0.7194, 0.7902], ["Si", 0.2782, 0.1353, 0.6825], ["O", 0.2559, 0.2187, 0.6557], ["O", 0.973, 0.6164, 0.8036], ["O", 0.1816, 0.3791, 0.963], ["O", 0.649, 0.3368, 0.966], ["O", 0.9057, 0.586, 0.9189], ["O", 0.9401, 0.5134, 0.7205], ["Al", 0.6631, 0.6612, 0.6335], ["O", 0.3092, 0.6839, 0.7165], ["O", 0.9796, 0.5002, 0.9656], ["O", 0.1516, 0.5562, 0.9233], ["O", 0.5641, 0.639, 0.7646], ["O", 0.098, 0.7094, 0.8543], ["O", 0.3914, 0.0043, 0.9133], ["O", 0.3145, 0.8436, 0.6633], ["O", 0.5149, 0.5099, 0.6178], ["Al", 0.7275, 0.6933, 0.8212], ["O", 0.1733, 0.8673, 0.6187], ["O", 0.4095, 0.4866, 0.7249], ["O", 0.2938, 0.2078, 0.7144], ["O", 0.0598, 0.0709, 0.8647], ["O", 0.4437, 0.0714, 0.7694], ["O", 0.1423, 0.5947, 0.762], ["Al", 0.1508, 0.8437, 0.6556], ["O", 0.309, 0.6475, 0.8521], ["Si", 0.1028, 0.957, 0.9452], ["Si", 0.5703, 0.1584, 0.6927], ["Al", 0.3978, 0.0991, 0.8431], ["O", 0.8427, 0.6801, 0.9649], ["O", 0.6374, 0.293, 0.6171], ["Al", 0.4404, 0.8367, 0.6374], ["O", 0.6489, 0.803, 0.9642], ["O", 0.8211, 0.3865, 0.6567], ["O", 0.3534, 0.1801, 0.87], ["O", 0.9733, 0.0867, 0.734], ["O", 0.5089, 0.9928, 0.6166], ["O", 0.1622, 0.3302, 0.6178], ["O", 0.1842, 0.0825, 0.9202], ["Al", 0.3663, 0.1486, 0.9068], ["Si", 0.7797, 0.4244, 0.7324], ["O", 0.6676, 0.5379, 0.8005], ["Si", 0.9826, 0.4969, 0.9311], ["Si", 0.8047, 0.2175, 0.7732], ["O", 0.4734, 0.8033, 0.7659], ["O", 0.7138, 0.0698, 0.7527], ["O", 0.6052, 0.8006, 0.7173], ["O", 0.5095, 0.831, 0.9186]]}, "structure_after_r2scan": {"lattice_angstrom": [[9.228, 5.328, 0.0], [-9.228, 5.328, 0.0], [0.0, 0.0, 46.963]], "sites_fractional": [["Si", 0.0029, 0.501, 0.585], ["Si", 0.1643, 0.8341, 0.5851], ["Si", 0.0013, 0.0022, 0.5855], ["Si", 0.1677, 0.3344, 0.5835], ["Si", 0.3325, 0.6663, 0.5836], ["Si", 0.3337, 0.1653, 0.5762], ["Si", 0.4992, 0.5, 0.5837], ["Si", 0.6611, 0.8277, 0.5839], ["Si", 0.5027, 0.9962, 0.5828], ["Si", 0.6632, 0.3257, 0.5837], ["Si", 0.8312, 0.6666, 0.5841], ["Si", 0.8299, 0.1675, 0.584], ["C", 0.1653, 0.6677, 0.5708], ["C", 0.334, 0.9982, 0.5705], ["C", 0.1663, 0.1662, 0.57], ["C", 0.332, 0.4986, 0.5704], ["C", 0.4992, 0.8307, 0.569], ["C", 0.5004, 0.3328, 0.5702], ["C", 0.6656, 0.6654, 0.5693], ["C", 0.8324, 0.9995, 0.5724], ["C", 0.6656, 0.1643, 0.5691], ["C", 0.8323, 0.4973, 0.572], ["C", 0.9992, 0.8352, 0.5713], ["C", 0.9999, 0.3328, 0.571], ["Si", 0.1658, 0.6666, 0.5305], ["Si", 0.3334, 0.9989, 0.5293], ["Si", 0.1659, 0.1663, 0.5292], ["Si", 0.3331, 0.5004, 0.5302], ["Si", 0.5003, 0.8326, 0.5297], ["Si", 0.5008, 0.3339, 0.5292], ["Si", 0.6663, 0.6669, 0.5299], ["Si", 0.8327, 0.9992, 0.5309], ["Si", 0.667, 0.1661, 0.5296], ["Si", 0.8335, 0.4993, 0.5308], ["Si", 0.9992, 0.8334, 0.5307], ["Si", 0.9999, 0.3338, 0.5304], ["C", 0.1667, 0.5, 0.5166], ["C", 0.3333, 0.8333, 0.5166], ["C", 0.1667, 1.0, 0.5166], ["C", 0.3333, 0.3333, 0.5166], ["C", 0.5, 0.6667, 0.5166], ["C", 0.5, 0.1667, 0.5166], ["C", 0.6667, 0.5, 0.5166], ["C", 0.8333, 0.8333, 0.5166], ["C", 0.6667, 1.0, 0.5166], ["C", 0.8333, 0.3333, 0.5166], ["C", 0.0, 0.6667, 0.5166], ["C", 0.0, 0.1667, 0.5166], ["Si", 0.1667, 0.5, 0.4763], ["Si", 0.3333, 0.8333, 0.4763], ["Si", 0.1667, 1.0, 0.4763], ["Si", 0.3333, 0.3333, 0.4763], ["Si", 0.5, 0.6667, 0.4763], ["Si", 0.5, 0.1667, 0.4763], ["Si", 0.6667, 0.5, 0.4763], ["Si", 0.8333, 0.8333, 0.4763], ["Si", 0.6667, 1.0, 0.4763], ["Si", 0.8333, 0.3333, 0.4763], ["Si", 0.0, 0.6667, 0.4763], ["Si", 0.0, 0.1667, 0.4763], ["C", 0.1667, 0.6667, 0.4629], ["C", 0.3333, 0.0, 0.4629], ["C", 0.1667, 0.1667, 0.4629], ["C", 0.3333, 0.5, 0.4629], ["C", 0.5, 0.8333, 0.4629], ["C", 0.5, 0.3333, 0.4629], ["C", 0.6667, 0.6667, 0.4629], ["C", 0.8333, 0.0, 0.4629], ["C", 0.6667, 0.1667, 0.4629], ["C", 0.8333, 0.5, 0.4629], ["C", 0.0, 0.8333, 0.4629], ["C", 0.0, 0.3333, 0.4629], ["Si", 0.1667, 0.6667, 0.4227], ["Si", 0.3333, 0.0, 0.4227], ["Si", 0.1667, 0.1667, 0.4227], ["Si", 0.3333, 0.5, 0.4227], ["Si", 0.5, 0.8333, 0.4227], ["Si", 0.5, 0.3333, 0.4227], ["Si", 0.6667, 0.6667, 0.4227], ["Si", 0.8333, 0.0, 0.4227], ["Si", 0.6667, 0.1667, 0.4227], ["Si", 0.8333, 0.5, 0.4227], ["Si", 0.0, 0.8333, 0.4227], ["Si", 0.0, 0.3333, 0.4227], ["C", 1.0, 0.5, 0.4094], ["C", 0.1667, 0.8333, 0.4094], ["C", 0.0, 0.0, 0.4094], ["C", 0.1667, 0.3333, 0.4094], ["C", 0.3333, 0.6667, 0.4094], ["C", 0.3333, 0.1667, 0.4094], ["C", 0.5, 0.5, 0.4094], ["C", 0.6667, 0.8333, 0.4094], ["C", 0.5, 1.0, 0.4094], ["C", 0.6667, 0.3333, 0.4094], ["C", 0.8333, 0.6667, 0.4094], ["C", 0.8333, 0.1667, 0.4094], ["Si", 1.0, 0.5, 0.3691], ["Si", 0.1667, 0.8333, 0.3691], ["Si", 0.0, 0.0, 0.3691], ["Si", 0.1667, 0.3333, 0.3691], ["Si", 0.3333, 0.6667, 0.3691], ["Si", 0.3333, 0.1667, 0.3691], ["Si", 0.5, 0.5, 0.3691], ["Si", 0.6667, 0.8333, 0.3691], ["Si", 0.5, 1.0, 0.3691], ["Si", 0.6667, 0.3333, 0.3691], ["Si", 0.8333, 0.6667, 0.3691], ["Si", 0.8333, 0.1667, 0.3691], ["C", 0.1667, 0.6667, 0.3556], ["C", 0.3333, 0.0, 0.3556], ["C", 0.1667, 0.1667, 0.3556], ["C", 0.3333, 0.5, 0.3556], ["C", 0.5, 0.8333, 0.3556], ["C", 0.5, 0.3333, 0.3556], ["C", 0.6667, 0.6667, 0.3556], ["C", 0.8333, 0.0, 0.3556], ["C", 0.6667, 0.1667, 0.3556], ["C", 0.8333, 0.5, 0.3556], ["C", 0.0, 0.8333, 0.3556], ["C", 0.0, 0.3333, 0.3556], ["H", 0.1667, 0.6667, 0.3329], ["H", 0.3333, 0.0, 0.3329], ["H", 0.1667, 0.1667, 0.3329], ["H", 0.3333, 0.5, 0.3329], ["H", 0.5, 0.8333, 0.3329], ["H", 0.5, 0.3333, 0.3329], ["H", 0.6667, 0.6667, 0.3329], ["H", 0.8333, 0.0, 0.3329], ["H", 0.6667, 0.1667, 0.3329], ["H", 0.8333, 0.5, 0.3329], ["H", 0.0, 0.8333, 0.3329], ["H", 0.0, 0.3333, 0.3329], ["Si", 0.9959, 0.5003, 0.0001], ["Si", 0.1662, 0.8392, 0.9993], ["Si", 0.0013, 0.0032, 0.0011], ["Si", 0.1699, 0.3432, 0.9983], ["Si", 0.3337, 0.6687, 0.0008], ["Si", 0.3364, 0.1708, 0.0018], ["Si", 0.5029, 0.499, 0.0018], ["Si", 0.6622, 0.8267, 0.9982], ["Si", 0.5005, 0.9977, 0.9984], ["Si", 0.6658, 0.3335, 0.0009], ["Si", 0.8332, 0.6684, 0.0001], ["Si", 0.8346, 0.1663, 0.9986], ["C", 0.1647, 0.6697, 0.0123], ["C", 0.3347, 0.0011, 0.0127], ["C", 0.1681, 0.1729, 0.0127], ["C", 0.3359, 0.5025, 0.0136], ["C", 0.5004, 0.8341, 0.0132], ["C", 0.5012, 0.3334, 0.0156], ["C", 0.6678, 0.6665, 0.0138], ["C", 0.8311, 0.9982, 0.0121], ["C", 0.6675, 0.1661, 0.0121], ["C", 0.8319, 0.5012, 0.0135], ["C", 0.0001, 0.8352, 0.0136], ["C", 0.0001, 0.3347, 0.0125], ["Si", 0.1661, 0.6676, 0.0531], ["Si", 0.3337, 0.9997, 0.0533], ["Si", 0.167, 0.1687, 0.0533], ["Si", 0.3337, 0.5001, 0.0536], ["Si", 0.5004, 0.8336, 0.0532], ["Si", 0.5003, 0.3333, 0.0546], ["Si", 0.6669, 0.6668, 0.0536], ["Si", 0.8322, 0.9992, 0.0529], ["Si", 0.6667, 0.1661, 0.0529], ["Si", 0.8327, 0.5001, 0.0536], ["Si", 0.9999, 0.8332, 0.0536], ["Si", 0.0, 0.3332, 0.053], ["C", 0.1667, 0.5, 0.0669], ["C", 0.3333, 0.8333, 0.0669], ["C", 0.1667, 1.0, 0.0669], ["C", 0.3333, 0.3333, 0.0669], ["C", 0.5, 0.6667, 0.0669], ["C", 0.5, 0.1667, 0.0669], ["C", 0.6667, 0.5, 0.0669], ["C", 0.8333, 0.8333, 0.0669], ["C", 0.6667, 1.0, 0.0669], ["C", 0.8333, 0.3333, 0.0669], ["C", 0.0, 0.6667, 0.0669], ["C", 0.0, 0.1667, 0.0669], ["Si", 0.1667, 0.5, 0.1072], ["Si", 0.3333, 0.8333, 0.1072], ["Si", 0.1667, 1.0, 0.1072], ["Si", 0.3333, 0.3333, 0.1072], ["Si", 0.5, 0.6667, 0.1072], ["Si", 0.5, 0.1667, 0.1072], ["Si", 0.6667, 0.5, 0.1072], ["Si", 0.8333, 0.8333, 0.1072], ["Si", 0.6667, 1.0, 0.1072], ["Si", 0.8333, 0.3333, 0.1072], ["Si", 0.0, 0.6667, 0.1072], ["Si", 0.0, 0.1667, 0.1072], ["C", 0.1667, 0.6667, 0.1207], ["C", 0.3333, 0.0, 0.1207], ["C", 0.1667, 0.1667, 0.1207], ["C", 0.3333, 0.5, 0.1207], ["C", 0.5, 0.8333, 0.1207], ["C", 0.5, 0.3333, 0.1207], ["C", 0.6667, 0.6667, 0.1207], ["C", 0.8333, 0.0, 0.1207], ["C", 0.6667, 0.1667, 0.1207], ["C", 0.8333, 0.5, 0.1207], ["C", 0.0, 0.8333, 0.1207], ["C", 0.0, 0.3333, 0.1207], ["Si", 0.1667, 0.6667, 0.1609], ["Si", 0.3333, 0.0, 0.1609], ["Si", 0.1667, 0.1667, 0.1609], ["Si", 0.3333, 0.5, 0.1609], ["Si", 0.5, 0.8333, 0.1609], ["Si", 0.5, 0.3333, 0.1609], ["Si", 0.6667, 0.6667, 0.1609], ["Si", 0.8333, 0.0, 0.1609], ["Si", 0.6667, 0.1667, 0.1609], ["Si", 0.8333, 0.5, 0.1609], ["Si", 0.0, 0.8333, 0.1609], ["Si", 0.0, 0.3333, 0.1609], ["C", 1.0, 0.5, 0.1741], ["C", 0.1667, 0.8333, 0.1741], ["C", 0.0, 0.0, 0.1741], ["C", 0.1667, 0.3333, 0.1741], ["C", 0.3333, 0.6667, 0.1741], ["C", 0.3333, 0.1667, 0.1741], ["C", 0.5, 0.5, 0.1741], ["C", 0.6667, 0.8333, 0.1741], ["C", 0.5, 1.0, 0.1741], ["C", 0.6667, 0.3333, 0.1741], ["C", 0.8333, 0.6667, 0.1741], ["C", 0.8333, 0.1667, 0.1741], ["Si", 1.0, 0.5, 0.2145], ["Si", 0.1667, 0.8333, 0.2145], ["Si", 0.0, 0.0, 0.2145], ["Si", 0.1667, 0.3333, 0.2145], ["Si", 0.3333, 0.6667, 0.2145], ["Si", 0.3333, 0.1667, 0.2145], ["Si", 0.5, 0.5, 0.2145], ["Si", 0.6667, 0.8333, 0.2145], ["Si", 0.5, 1.0, 0.2145], ["Si", 0.6667, 0.3333, 0.2145], ["Si", 0.8333, 0.6667, 0.2145], ["Si", 0.8333, 0.1667, 0.2145], ["C", 0.1667, 0.6667, 0.2279], ["C", 0.3333, 0.0, 0.2279], ["C", 0.1667, 0.1667, 0.2279], ["C", 0.3333, 0.5, 0.2279], ["C", 0.5, 0.8333, 0.2279], ["C", 0.5, 0.3333, 0.2279], ["C", 0.6667, 0.6667, 0.2279], ["C", 0.8333, 0.0, 0.2279], ["C", 0.6667, 0.1667, 0.2279], ["C", 0.8333, 0.5, 0.2279], ["C", 0.0, 0.8333, 0.2279], ["C", 0.0, 0.3333, 0.2279], ["H", 0.1667, 0.6667, 0.2507], ["H", 0.3333, 0.0, 0.2507], ["H", 0.1667, 0.1667, 0.2507], ["H", 0.3333, 0.5, 0.2507], ["H", 0.5, 0.8333, 0.2507], ["H", 0.5, 0.3333, 0.2507], ["H", 0.6667, 0.6667, 0.2507], ["H", 0.8333, 0.0, 0.2507], ["H", 0.6667, 0.1667, 0.2507], ["H", 0.8333, 0.5, 0.2507], ["H", 0.0, 0.8333, 0.2507], ["H", 0.0, 0.3333, 0.2507], ["O", 0.9021, 0.3331, 0.9189], ["Si", 0.8324, 0.1673, 0.9295], ["O", 0.4398, 0.1453, 0.6789], ["O", 0.6428, 0.1118, 0.6648], ["Al", 0.4231, 0.1559, 0.7922], ["Si", 0.3452, 0.3033, 0.7389], ["O", 0.6532, 0.2722, 0.7136], ["O", 0.9716, 0.253, 0.7696], ["O", 0.0173, 0.1943, 0.6653], ["O", 0.019, 0.6581, 0.6644], ["O", 0.5451, 0.1948, 0.8231], ["Si", 0.9447, 0.5897, 0.8372], ["O", 0.8479, 0.1904, 0.7056], ["Al", 0.1215, 0.5283, 0.7256], ["Al", 0.2138, 0.1649, 0.8484], ["O", 0.6617, 0.7724, 0.81], ["O", 0.0173, 0.5016, 0.6198], ["O", 0.6676, 0.1023, 0.9197], ["O", 0.7671, 0.1583, 0.8071], ["O", 0.3572, 0.1905, 0.967], ["Si", 0.1256, 0.5825, 0.7942], ["O", 0.9702, 0.8503, 0.9217], ["O", 0.4877, 0.3094, 0.92], ["O", 0.3259, 0.6613, 0.9665], ["O", 0.6653, 0.6539, 0.6696], ["Si", 0.9852, 0.5052, 0.6536], ["O", 0.3942, 0.5423, 0.9256], ["Si", 0.5114, 0.9678, 0.9293], ["Al", 0.8103, 0.0187, 0.7189], ["Al", 0.4539, 0.6363, 0.7344], ["Al", 0.4016, 0.8071, 0.6923], ["O", 0.0253, 0.0378, 0.6203], ["O", 0.4671, 0.3149, 0.7653], ["O", 0.6943, 0.6667, 0.9178], ["O", 0.6379, 0.8025, 0.6188], ["O", 0.8416, 0.1636, 0.9641], ["O", 0.1059, 0.3422, 0.7198], ["Si", 0.0613, 0.2185, 0.7469], ["Si", 0.9986, 0.288, 0.6895], ["Al", 0.7302, 0.2703, 0.8268], ["O", 0.91, 0.0888, 0.9143], ["O", 0.0197, 0.0089, 0.9664], ["O", 0.8165, 0.1793, 0.6189], ["Si", 0.2688, 0.4841, 0.8305], ["Si", 0.5026, 0.3331, 0.9533], ["Al", 0.0118, 0.023, 0.9002], ["O", 0.2579, 0.7316, 0.808], ["O", 0.8085, 0.9354, 0.6871], ["O", 0.2823, 0.0985, 0.818], ["O", 0.8369, 0.4212, 0.8454], ["O", 0.7208, 0.5051, 0.7434], ["O", 0.5301, 0.7994, 0.6695], ["O", 0.3394, 0.6738, 0.6176], ["O", 0.865, 0.6842, 0.8417], ["Si", 0.6636, 0.7852, 0.6847], ["Si", 0.7215, 0.2274, 0.6387], ["O", 0.2137, 0.2585, 0.7611], ["O", 0.5007, 0.9764, 0.713], ["Si", 0.262, 0.5277, 0.9434], ["O", 0.3734, 0.9025, 0.8509], ["O", 0.1618, 0.8644, 0.9636], ["O", 0.0718, 0.4545, 0.6773], ["O", 0.5101, 0.4781, 0.9672], ["Si", 0.1137, 0.1845, 0.6398], ["Si", 0.8373, 0.6804, 0.9309], ["O", 0.497, 0.9859, 0.964], ["Al", 0.5606, 0.7041, 0.9325], ["Si", 0.2649, 0.7372, 0.8433], ["Si", 0.6121, 0.4856, 0.7684], ["Al", 0.5167, 0.9541, 0.7528], ["O", 0.8189, 0.6715, 0.6182], ["O", 0.2603, 0.3419, 0.8421], ["O", 0.1219, 0.4524, 0.8136], ["O", 0.7605, 0.3068, 0.7641], ["O", 0.1601, 0.9494, 0.6798], ["O", 0.3954, 0.5545, 0.8055], ["Si", 0.5214, 0.6922, 0.7899], ["Si", 0.2778, 0.1154, 0.6827], ["O", 0.2543, 0.2019, 0.6566], ["O", 0.9781, 0.5854, 0.8026], ["O", 0.1802, 0.3769, 0.9635], ["O", 0.6464, 0.3339, 0.9661], ["O", 0.9036, 0.5811, 0.9192], ["O", 0.9399, 0.4835, 0.7227], ["Al", 0.6597, 0.6503, 0.633], ["O", 0.3105, 0.6594, 0.7158], ["O", 0.9778, 0.497, 0.9659], ["O", 0.1502, 0.5537, 0.9237], ["O", 0.5641, 0.6096, 0.7642], ["O", 0.0975, 0.6725, 0.854], ["O", 0.3925, 0.9969, 0.9139], ["O", 0.3245, 0.8299, 0.6623], ["O", 0.5126, 0.5002, 0.6176], ["Al", 0.7301, 0.6644, 0.8209], ["O", 0.1696, 0.8554, 0.6187], ["O", 0.4051, 0.4587, 0.7254], ["O", 0.2874, 0.1794, 0.7152], ["O", 0.0549, 0.0495, 0.865], ["O", 0.4437, 0.0406, 0.7703], ["O", 0.1532, 0.5658, 0.7616], ["Al", 0.1594, 0.8266, 0.6551], ["O", 0.3137, 0.6196, 0.8523], ["Si", 0.0999, 0.9513, 0.9459], ["Si", 0.5691, 0.1341, 0.6931], ["Al", 0.393, 0.0681, 0.8448], ["O", 0.842, 0.6767, 0.9653], ["O", 0.6412, 0.2896, 0.6181], ["Al", 0.4617, 0.8264, 0.6363], ["O", 0.6471, 0.7992, 0.9646], ["O", 0.8241, 0.369, 0.6581], ["O", 0.3491, 0.1549, 0.8705], ["O", 0.9709, 0.0577, 0.7357], ["O", 0.5111, 0.9859, 0.617], ["O", 0.1667, 0.3202, 0.6182], ["O", 0.1826, 0.0752, 0.9207], ["Al", 0.3646, 0.1389, 0.9079], ["Si", 0.7787, 0.3941, 0.734], ["O", 0.6652, 0.5074, 0.8007], ["Si", 0.9816, 0.4934, 0.9317], ["Si", 0.8014, 0.1856, 0.774], ["O", 0.4747, 0.7745, 0.7658], ["O", 0.7119, 0.04, 0.7531], ["O", 0.6066, 0.7725, 0.7178], ["O", 0.5107, 0.8258, 0.9188]]}, "definitions": "The barrier for holes is the channel's valence edge less the insulator's, and that for electrons is the insulator's conduction edge less the channel's. By our own rule, the glass's valence edge passes over one filled level for every 20 anions, which in oxides usually puts it 0.2 to 0.7 eV under the highest, and with nitrogen can put it further. Its conduction edge passes over up to as many empty levels that are spread over fewer than ten atoms.", "run_times": ["r²SCAN and HSE06 on the channel's crystal (8 atoms): 8 s on 16 vCPUs (Intel Xeon).", "melt, quench and vibrations of the glass with PET-MAD, 6 runs (112 atoms): 2,626 to 3,510 s each on 4 vCPUs (AMD EPYC).", "r²SCAN relaxation of the glass in the DFT code, 6 runs (112 atoms): 91 to 248 s each on 16 vCPUs (AMD EPYC, Intel Xeon).", "levels of the glass in the DFT code, once with HSE06 and twice with dielectric-dependent PBE0, 6 runs (112 atoms): 170 to 353 s each on 16 vCPUs (AMD EPYC, Intel Xeon).", "melt and quench of the insulator on the channel with PET-MAD, 10 runs (292 atoms): 767 to 2,076 s each on 16 vCPUs (AMD EPYC, Intel Xeon).", "r²SCAN relaxation of the stack in the DFT code, 10 runs (388 atoms): 152 to 309 s each on 16 vCPUs (AMD EPYC)."]}